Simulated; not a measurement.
{"material": "Ca₀.₅Pb₀.₅ZrO₃/Sr₀.₅Ca₀.₅SnO₃ on Sr₀.₅Ca₀.₅SnO₃(001)", "family": "junctions of perovskite oxides", "design": {"substrate": "Sr0.5Ca0.5SnO3", "face": "001", "first": "Ca0.5Pb0.5ZrO3", "second": "Sr0.5Ca0.5SnO3"}, "junction": "Ca₀.₅Pb₀.₅ZrO₃/Sr₀.₅Ca₀.₅SnO₃ on Sr₀.₅Ca₀.₅SnO₃(001)", "structure": "perovskite", "substrate": "Sr₀.₅Ca₀.₅SnO₃", "face": "(001)", "method": {"program": "dft", "version": "0.2.0 for most permittivities and relaxations of superlattices", "settings": "PAW at 520 eV. Each layer is relaxed in r²SCAN as a strained bulk crystal. Its band edges are those of a dielectric-dependent hybrid, which is PBE0 with its share of exact exchange set once to the inverse of the layer's electronic permittivity in r²SCAN. r²SCAN adds the shifts from a finer k-mesh and from spin–orbit coupling. The potentials at the atoms of an r²SCAN superlattice line up the two layers, whose middles are held while the interfaces relax, and the barriers are the mean of its two interfaces'."}, "check_against_measurements": {"summary": "The barrier for holes was compared with five measured junctions (Schafranek et al., 2011; Treske et al., 2015; Baniecki et al., 2017; Kim et al., 2019; Hoffmann et al., 2026), which are too few for a verdict. Two of the five are photoemission values that their authors think 0.3 and 0.4 eV too small, and two more junctions were left out since laboratories disagree. Its mean error was 0.58 eV in a value, more than the measured values' mean size of 0.34 eV, and 0.43 eV in a change between two junctions, which beats predicting no change (0.73 eV) only through one of the five. Two barriers calculated as 1.1 eV were measured as 0.16 and 0.30 eV, and one calculated as −0.54 eV as 0.15 eV. HSE06, which hadn't been chosen beforehand, did better on the same five, with 0.37 eV in a value and 0.16 eV in a change. The barrier for electrons did worse than predicting no change, with a mean error of 1.2 eV on six junctions, whose values were derived from valence offsets and gaps, or from tunnelling fits that their authors call underestimates (Kim et al., 2017 and 2019; Cho et al., 2021). Alloys and the gaps are unchecked.", "properties": {"barrier for holes": {"bar": "missed, with too few cases, an error in a change of 0.43 eV, against a bar of 0.35 and 0.73 for predicting no change, and an error in a value of 0.58 eV, against a bar of 0.17", "least_change_taken_as_resolved": "0.75 eV"}}, "failed": {"barrier for electrons": "an error in a change of 0.83 eV, against a bar of 0.13 and 0.27 for predicting no change"}}, "warnings": "An alloy is one small ordered cell, the interfaces are undoped, and the atoms don't vibrate. Whether a layer could be grown, or would relax its strain, separate or take another structure, is untested. Each bulk layer keeps a centre of inversion, so a ferroelectric is calculated unpolarised. The superlattice's free planes can polarise. In five junctions with a titanate, barring their moves in the plane changed the r²SCAN line-up by up to 0.05 eV. Relaxed in the DFT code's r²SCAN, eleven alloys' lattice constants lay from 0.1% below to 0.8% above the interpolated ones, so an alloy's strains can be out by that much. Two B cations in equal amounts are in rock-salt order, whose gap may be far from a random alloy's. The layers share an AO plane at one interface and a BO₂ plane at the other, and the barriers are the mean of the two. Those planes leave no charge even where the cations' valences differ, so any electron gas is left out.", "definitions": "The barrier for electrons is the second layer's conduction edge less the first's, and that for holes is the first's valence edge less the second's. Of the four methods, the last is the result, and the only one that the check against measurements speaks of. The substrate only sets the lattice in the plane. Strain is positive under tension, against a lattice that in an alloy is interpolated linearly between calculated ones.", "barriers_from_the_first_layer_into_the_second_eV": {"r²SCAN": {"electrons": -1.439, "holes": 1.097}, "HSE06": {"electrons": -1.645, "holes": 1.485}, "dielectric-dependent hybrid": {"electrons": -1.49, "holes": 1.762}, "that hybrid with spin–orbit coupling": {"electrons": -1.452, "holes": 1.771}}, "calculated_alignment": "staggered (type II)", "layers": [{"material": "Ca₀.₅Pb₀.₅ZrO₃", "is_an_ordered_model_of_an_alloy": true, "strains_along_the_cell_vectors_in_the_plane_percent": [-1.74, -1.74], "principal_strains_in_the_plane_percent": [-1.74, -1.74], "strain_along_the_growth_percent": 1.52, "mean_bonds_A": {"Zr–O": 2.093}, "mean_B_O_B_angles_degrees": {"in the plane": 149.1, "across the plane": 152.9}, "electronic_permittivity_r2scan": 5.05, "share_of_exact_exchange": 0.198, "orbitals_of_the_edges_r2scan": {"valence": {"O 2p": 0.731, "Pb 6s": 0.258, "Pb 6p": 0.007}, "conduction": {"O 2p": 0.012, "Zr 4d": 0.956, "Pb 6p": 0.026}}, "gap_eV": {"r²SCAN": 3.283, "HSE06": 4.031, "dielectric-dependent hybrid": 4.345, "that hybrid with spin–orbit coupling": 4.303}, "structure_before_relaxing_A": {"symbols": ["O", "O", "O", "O", "O", "O", "O", "O", "O", "O", "O", "O", "Zr", "Zr", "Zr", "Zr", "Ca", "Pb", "Ca", "Pb"], "cell": [[5.658, 0.0, 0.0], [0.0, 5.658, 0.0], [0.0, 0.0, 8.23006]], "positions": [[1.27305, 1.55595, -0.205727], [4.10205, 1.27305, 0.205727], [1.55595, 4.38495, -0.205727], [4.38495, 4.10205, 0.205727], [0.282933, 0.0, 2.057515], [2.546067, 2.829, 2.057515], [1.27305, 1.55595, 4.320757], [4.10205, 1.27305, 3.909303], [1.55595, 4.38495, 4.320757], [4.38495, 4.10205, 3.909303], [-0.282933, 0.0, 6.172545], [3.111933, 2.829, 6.172545], [0.0, 0.0, 0.0], [2.829, 2.829, 0.0], [0.0, 0.0, 4.11503], [2.829, 2.829, 4.11503], [2.829, 0.0, 2.057515], [0.0, 2.829, 2.057515], [2.829, 0.0, 6.172545], [0.0, 2.829, 6.172545]]}, "structure_after_relaxing_A": {"symbols": ["O", "O", "O", "O", "O", "O", "O", "O", "O", "O", "O", "O", "Zr", "Zr", "Zr", "Zr", "Ca", "Pb", "Ca", "Pb"], "cell": [[5.658, 0.0, 0.0], [0.0, 5.658, 0.0], [0.0, 0.0, 8.267443]], "positions": [[1.147519, 1.680417, 7.94179], [3.919237, 1.095306, 0.404957], [1.738763, 4.562694, 7.862486], [4.510481, 3.977583, 0.325653], [0.523327, 0.001263, 2.066861], [2.421447, 3.07241, 2.066861], [1.147519, 1.680417, 4.459375], [3.919237, 1.095306, 3.728764], [1.738763, 4.562694, 4.538679], [4.510481, 3.977583, 3.808068], [5.134673, -0.001263, 6.200582], [3.236553, 2.58559, 6.200582], [0.0, -0.0, -0.0], [2.829, 2.829, -0.0], [0.0, -0.0, 4.133722], [2.829, 2.829, 4.133722], [2.85885, -0.21135, 2.066861], [-0.028206, 2.688667, 2.066861], [2.79915, 0.21135, 6.200582], [0.028206, 2.969333, 6.200582]]}}, {"material": "Sr₀.₅Ca₀.₅SnO₃", "is_an_ordered_model_of_an_alloy": true, "strains_along_the_cell_vectors_in_the_plane_percent": [0.0, 0.0], "principal_strains_in_the_plane_percent": [0.0, 0.0], "strain_along_the_growth_percent": 0.15, "mean_bonds_A": {"Sn–O": 2.063}, "mean_B_O_B_angles_degrees": {"in the plane": 152.1, "across the plane": 151.8}, "electronic_permittivity_r2scan": 3.96, "share_of_exact_exchange": 0.252, "orbitals_of_the_edges_r2scan": {"valence": {"O 2p": 0.99, "Sr 4p": 0.006}, "conduction": {"O 2s": 0.24, "O 2p": 0.223, "Sn 5s": 0.412, "Sr 5s": 0.06, "Ca 4s": 0.057}}, "gap_eV": {"r²SCAN": 2.94, "HSE06": 3.871, "dielectric-dependent hybrid": 4.618, "that hybrid with spin–orbit coupling": 4.622}, "structure_before_relaxing_A": {"symbols": ["O", "O", "O", "O", "O", "O", "O", "O", "O", "O", "O", "O", "Sn", "Sn", "Sn", "Sn", "Sr", "Ca", "Sr", "Ca"], "cell": [[5.658, 0.0, 0.0], [0.0, 5.658, 0.0], [0.0, 0.0, 8.001]], "positions": [[1.27305, 1.55595, -0.200041], [4.10205, 1.27305, 0.200041], [1.55595, 4.38495, -0.200041], [4.38495, 4.10205, 0.200041], [0.282878, 0.0, 2.00025], [2.546122, 2.829, 2.00025], [1.27305, 1.55595, 4.200541], [4.10205, 1.27305, 3.800459], [1.55595, 4.38495, 4.200541], [4.38495, 4.10205, 3.800459], [-0.282878, 0.0, 6.00075], [3.111878, 2.829, 6.00075], [0.0, 0.0, 0.0], [2.829, 2.829, 0.0], [0.0, 0.0, 4.0005], [2.829, 2.829, 4.0005], [2.829, 0.0, 2.00025], [0.0, 2.829, 2.00025], [2.829, 0.0, 6.00075], [0.0, 2.829, 6.00075]]}, "structure_after_relaxing_A": {"symbols": ["O", "O", "O", "O", "O", "O", "O", "O", "O", "O", "O", "O", "Sn", "Sn", "Sn", "Sn", "Sr", "Ca", "Sr", "Ca"], "cell": [[5.658, 0.0, 0.0], [0.0, 5.658, 0.0], [0.0, 0.0, 8.012763]], "positions": [[1.151074, 1.674109, 7.607085], [4.004111, 1.181373, 0.293505], [1.653889, 4.476627, 7.719258], [4.506926, 3.983891, 0.405678], [0.416208, 0.239797, 2.003191], [2.303076, 2.872284, 2.003191], [1.151074, 1.674109, 4.41206], [4.004111, 1.181373, 3.712877], [1.653889, 4.476627, 4.299887], [4.506926, 3.983891, 3.600704], [5.241792, -0.239797, 6.009572], [3.354924, 2.785716, 6.009572], [0.0, 0.0, 0.0], [2.829, 2.829, 0.0], [0.0, 0.0, 4.006382], [2.829, 2.829, 4.006382], [2.864913, -0.202223, 2.003191], [-0.046225, 2.601161, 2.003191], [2.793087, 0.202223, 6.009572], [0.046225, 3.056839, 6.009572]]}}], "superlattice": {"thicknesses_A": {"Ca₀.₅Pb₀.₅ZrO₃": 22.7, "Sr₀.₅Ca₀.₅SnO₃": 26.0}, "atoms_held": [1, 3, 6, 8, 11, 14, 17, 20, 23, 26, 29, 31, 34, 36, 39, 42, 45, 48, 51, 53, 56, 59, 63, 66, 70, 73, 76, 79, 82, 85, 89, 92, 95, 98, 102, 105, 108, 111, 115, 118], "structure_before_relaxing_A": {"symbols": ["O", "O", "O", "O", "O", "O", "O", "O", "O", "O", "O", "O", "O", "O", "O", "O", "O", "O", "O", "O", "O", "O", "O", "O", "O", "O", "O", "O", "O", "O", "O", "O", "O", "Zr", "Zr", "Zr", "Zr", "Zr", "Zr", "Zr", "Zr", "Zr", "Zr", "Zr", "Ca", "Ca", "Ca", "Pb", "Pb", "Pb", "Ca", "Ca", "Pb", "Pb", "Pb", "O", "O", "O", "O", "O", "O", "O", "O", "O", "O", "O", "O", "O", "O", "O", "O", "O", "O", "O", "O", "O", "O", "O", "O", "O", "O", "O", "O", "O", "O", "O", "O", "O", "O", "O", "O", "O", "O", "O", "Sn", "Sn", "Sn", "Sn", "Sn", "Sn", "Sn", "Sn", "Sn", "Sn", "Sn", "Sn", "Sn", "Sr", "Sr", "Sr", "Ca", "Ca", "Ca", "Sr", "Sr", "Sr", "Sr", "Ca", "Ca", "Ca"], "cell": [[5.658, 0.0, 0.0], [0.0, 5.658, 0.0], [0.0, 0.0, 48.776948]], "positions": [[1.147519, 1.680417, 48.451295], [1.147519, 1.680417, 7.94179], [1.147519, 1.680417, 16.209233], [3.919237, 1.095306, 8.6724], [3.919237, 1.095306, 16.939843], [1.738763, 4.562694, 48.371991], [1.738763, 4.562694, 7.862486], [1.738763, 4.562694, 16.129929], [4.510481, 3.977583, 8.593096], [4.510481, 3.977583, 16.860539], [0.523327, 0.001263, 2.066861], [0.523327, 0.001263, 10.334304], [0.523327, 0.001263, 18.601747], [2.421447, 3.07241, 2.066861], [2.421447, 3.07241, 10.334304], [2.421447, 3.07241, 18.601747], [1.147519, 1.680417, 4.459375], [1.147519, 1.680417, 12.726818], [1.147519, 1.680417, 20.994261], [3.919237, 1.095306, 3.728764], [3.919237, 1.095306, 11.996207], [3.919237, 1.095306, 20.26365], [1.738763, 4.562694, 4.538679], [1.738763, 4.562694, 12.806122], [1.738763, 4.562694, 21.073565], [4.510481, 3.977583, 3.808068], [4.510481, 3.977583, 12.075511], [4.510481, 3.977583, 20.342954], [5.134673, 5.656737, 6.200582], [5.134673, 5.656737, 14.468025], [3.236553, 2.58559, 6.200582], [3.236553, 2.58559, 14.468025], [3.236553, 2.58559, 22.735468], [0.0, 0.0, -0.0], [0.0, 0.0, 8.267443], [0.0, 0.0, 16.534886], [2.829, 2.829, 8.267443], [2.829, 2.829, 16.534886], [0.0, 0.0, 4.133722], [0.0, 0.0, 12.401165], [0.0, 0.0, 20.668608], [2.829, 2.829, 4.133722], [2.829, 2.829, 12.401165], [2.829, 2.829, 20.668608], [2.85885, 5.44665, 2.066861], [2.85885, 5.44665, 10.334304], [2.85885, 5.44665, 18.601747], [5.629794, 2.688667, 2.066861], [5.629794, 2.688667, 10.334304], [5.629794, 2.688667, 18.601747], [2.79915, 0.21135, 6.200582], [2.79915, 0.21135, 14.468025], [0.028206, 2.969333, 6.200582], [0.028206, 2.969333, 14.468025], [0.028206, 2.969333, 22.735468], [1.151074, 1.674109, 24.332981], [1.151074, 1.674109, 32.345744], [1.151074, 1.674109, 40.358507], [4.004111, 1.181373, 25.032164], [4.004111, 1.181373, 33.044927], [4.004111, 1.181373, 41.05769], [4.004111, 1.181373, 0.293505], [1.653889, 4.476627, 24.445154], [1.653889, 4.476627, 32.457917], [1.653889, 4.476627, 40.47068], [4.506926, 3.983891, 25.144337], [4.506926, 3.983891, 33.1571], [4.506926, 3.983891, 41.169863], [4.506926, 3.983891, 0.405678], [0.416208, 0.239797, 26.74185], [0.416208, 0.239797, 34.754613], [0.416208, 0.239797, 42.767376], [2.303076, 2.872284, 26.74185], [2.303076, 2.872284, 34.754613], [2.303076, 2.872284, 42.767376], [1.151074, 1.674109, 29.150719], [1.151074, 1.674109, 37.163482], [1.151074, 1.674109, 45.176245], [4.004111, 1.181373, 28.451536], [4.004111, 1.181373, 36.464299], [4.004111, 1.181373, 44.477062], [1.653889, 4.476627, 29.038546], [1.653889, 4.476627, 37.051309], [1.653889, 4.476627, 45.064072], [4.506926, 3.983891, 28.339363], [4.506926, 3.983891, 36.352126], [4.506926, 3.983891, 44.364889], [5.241792, 5.418203, 22.735468], [5.241792, 5.418203, 30.748231], [5.241792, 5.418203, 38.760994], [5.241792, 5.418203, 46.773757], [3.354924, 2.785716, 30.748231], [3.354924, 2.785716, 38.760994], [3.354924, 2.785716, 46.773757], [0.0, 0.0, 24.738659], [0.0, 0.0, 32.751422], [0.0, 0.0, 40.764185], [2.829, 2.829, 24.738659], [2.829, 2.829, 32.751422], [2.829, 2.829, 40.764185], [2.829, 2.829, -0.0], [0.0, 0.0, 28.745041], [0.0, 0.0, 36.757804], [0.0, 0.0, 44.770567], [2.829, 2.829, 28.745041], [2.829, 2.829, 36.757804], [2.829, 2.829, 44.770567], [2.864913, 5.455777, 26.74185], [2.864913, 5.455777, 34.754613], [2.864913, 5.455777, 42.767376], [5.611775, 2.601161, 26.74185], [5.611775, 2.601161, 34.754613], [5.611775, 2.601161, 42.767376], [2.793087, 0.202223, 22.735468], [2.793087, 0.202223, 30.748231], [2.793087, 0.202223, 38.760994], [2.793087, 0.202223, 46.773757], [0.046225, 3.056839, 30.748231], [0.046225, 3.056839, 38.760994], [0.046225, 3.056839, 46.773757]]}, "structure_after_relaxing_A": {"symbols": ["O", "O", "O", "O", "O", "O", "O", "O", "O", "O", "O", "O", "O", "O", "O", "O", "O", "O", "O", "O", "O", "O", "O", "O", "O", "O", "O", "O", "O", "O", "O", "O", "O", "Zr", "Zr", "Zr", "Zr", "Zr", "Zr", "Zr", "Zr", "Zr", "Zr", "Zr", "Ca", "Ca", "Ca", "Pb", "Pb", "Pb", "Ca", "Ca", "Pb", "Pb", "Pb", "O", "O", "O", "O", "O", "O", "O", "O", "O", "O", "O", "O", "O", "O", "O", "O", "O", "O", "O", "O", "O", "O", "O", "O", "O", "O", "O", "O", "O", "O", "O", "O", "O", "O", "O", "O", "O", "O", "O", "Sn", "Sn", "Sn", "Sn", "Sn", "Sn", "Sn", "Sn", "Sn", "Sn", "Sn", "Sn", "Sn", "Sr", "Sr", "Sr", "Ca", "Ca", "Ca", "Sr", "Sr", "Sr", "Sr", "Ca", "Ca", "Ca"], "cell": [[5.658, 0.0, 0.0], [0.0, 5.658, 0.0], [0.0, 0.0, 48.776948]], "positions": [[1.137369, 1.696224, 48.365236], [1.147519, 1.680417, 7.94179], [1.143313, 1.682436, 16.198033], [3.919237, 1.095306, 8.6724], [3.908493, 1.080991, 16.927229], [1.597868, 4.440557, 48.466674], [1.738763, 4.562694, 7.862486], [1.738945, 4.560297, 16.130535], [4.510481, 3.977583, 8.593096], [4.521104, 3.966416, 16.845797], [0.522013, 0.022456, 2.076389], [0.523327, 0.001263, 10.334304], [0.512671, 0.025271, 18.57782], [2.408026, 3.027222, 2.065719], [2.421447, 3.07241, 10.334304], [2.434818, 3.045783, 18.580445], [1.142587, 1.679071, 4.474322], [1.147519, 1.680417, 12.726818], [1.147911, 1.688863, 20.967738], [3.909893, 1.081429, 3.737381], [3.919237, 1.095306, 11.996207], [3.914723, 1.088777, 20.296633], [1.736705, 4.557185, 4.520909], [1.738763, 4.562694, 12.806122], [1.724974, 4.549943, 20.900287], [4.507925, 3.976273, 3.798562], [4.510481, 3.977583, 12.075511], [4.4985, 3.995556, 20.321984], [5.131993, 5.652547, 6.202008], [5.134673, 5.656737, 14.468025], [3.235056, 2.58627, 6.196328], [3.236553, 2.58559, 14.468025], [3.196599, 2.769809, 22.736282], [-0.006384, 0.032538, 0.0406], [0.0, 0.0, 8.267443], [-0.00588, 0.00245, 16.519491], [2.829, 2.829, 8.267443], [2.833698, 2.824712, 16.523711], [-0.003972, 0.00781, 4.141151], [0.0, 0.0, 12.401165], [0.013558, -0.00384, 20.625862], [2.824649, 2.817255, 4.126103], [2.829, 2.829, 12.401165], [2.832154, 2.831791, 20.639993], [2.865369, 5.420993, 2.069074], [2.85885, 5.44665, 10.334304], [2.848343, 5.439299, 18.606343], [5.612064, 2.743461, 2.037574], [5.629794, 2.688667, 10.334304], [5.646392, 2.699552, 18.59065], [2.795997, 0.2091, 6.192822], [2.79915, 0.21135, 14.468025], [0.025521, 2.971366, 6.201896], [0.028206, 2.969333, 14.468025], [0.043438, 2.915717, 22.773367], [1.22515, 1.610677, 24.452061], [1.151074, 1.674109, 32.345744], [1.150099, 1.673248, 40.361147], [4.05408, 1.211116, 25.071234], [4.004111, 1.181373, 33.044927], [4.003983, 1.178374, 41.059179], [3.884614, 1.132128, 0.377278], [1.688609, 4.490565, 24.501951], [1.653889, 4.476627, 32.457917], [1.653851, 4.47441, 40.467938], [4.502859, 3.994966, 25.180986], [4.506926, 3.983891, 33.1571], [4.507957, 3.981531, 41.169857], [4.393617, 4.055864, 0.37227], [0.414959, 0.218073, 26.773405], [0.416208, 0.239797, 34.754613], [0.421866, 0.232156, 42.767596], [2.310019, 2.878354, 26.774344], [2.303076, 2.872284, 34.754613], [2.303446, 2.877941, 42.770615], [1.152022, 1.67361, 29.15887], [1.151074, 1.674109, 37.163482], [1.163737, 1.66632, 45.17461], [4.011003, 1.184786, 28.469496], [4.004111, 1.181373, 36.464299], [4.008607, 1.181369, 44.456961], [1.654524, 4.473323, 29.066443], [1.653889, 4.476627, 37.051309], [1.647156, 4.460479, 45.088201], [4.509885, 3.980349, 28.362755], [4.506926, 3.983891, 36.352126], [4.514015, 3.975175, 44.3724], [5.296454, 5.624059, 22.734568], [5.23681, 5.416096, 30.758593], [5.241792, 5.418203, 38.760994], [5.248571, 5.464818, 46.765575], [3.361234, 2.782456, 30.759517], [3.354924, 2.785716, 38.760994], [3.377371, 2.760895, 46.785094], [0.006845, -0.02221, 24.768746], [0.0, 0.0, 32.751422], [0.000608, -0.002514, 40.764034], [2.846221, 2.82747, 24.783493], [2.829, 2.829, 32.751422], [2.828881, 2.827182, 40.766446], [2.799827, 2.829415, 0.016782], [0.001167, -0.006467, 28.765348], [0.0, 0.0, 36.757804], [-0.000768, 0.003107, 44.768731], [2.833026, 2.831648, 28.766577], [2.829, 2.829, 36.757804], [2.838199, 2.821288, 44.777506], [2.862454, 5.473318, 26.762019], [2.864913, 5.455777, 34.754613], [2.865959, 5.449424, 42.767734], [5.619086, 2.581965, 26.789766], [5.611775, 2.601161, 34.754613], [5.613016, 2.597354, 42.764276], [2.793839, 0.167098, 22.722799], [2.795706, 0.204783, 30.759595], [2.793087, 0.202223, 38.760994], [2.79404, 0.188468, 46.792018], [0.048689, 3.057134, 30.756808], [0.046225, 3.056839, 38.760994], [0.062689, 3.08863, 46.724944]]}}, "run_times": ["r²SCAN relaxation of a strained layer in the DFT code, 4 runs (20 atoms): 30 to 69 s each on 16 vCPUs (AMD EPYC, Intel Xeon).", "r²SCAN bands and permittivity of a strained layer in the DFT code, 2 runs (20 atoms): 115 to 348 s each on 16 vCPUs (AMD EPYC, Intel Xeon).", "r²SCAN, HSE06, dielectric-dependent hybrid and spin–orbit levels of a strained layer in the DFT code, 2 runs (20 atoms): 149 to 323 s each on 16 vCPUs (AMD EPYC, Intel Xeon).", "r²SCAN relaxation of the superlattice (120 atoms): 283 s on 16 vCPUs (Intel Xeon)."]}